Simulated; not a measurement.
{"formula": "Sc3Fe8Al", "space_group": "R3m", "property": "orbital make-up of the electronic states", "method": {"name": "r²SCAN, with Löwdin's projections of the states", "program": "our DFT code", "known_error": "In our tests on 61 crystals, our DFT code and VASP agreed within 0.05 eV on a centre and 1 point on a share nine times in ten, but another choice of orbitals often changes a share by 10 to 60% of itself, and typically moves a centre by 0.1 eV, or by 0.3 for an early metal's d and 0.7 for a metal's p."}, "notes": ["Our DFT code projects the states on free atoms' orbitals, made orthogonal by Löwdin's method, and our own script averages over energy, so counts and shares are approximate.", "A shell's centre is the mean energy of the middle 80% of its filled states, over all its element's atoms, and its marks are the means around their 10% and 90% points. Its count includes its share of the bonds, so a formally empty shell has one too.", "Energies are from the Fermi level, and states are counted down to −12 eV, or −17 for Sc 3d and Al 3p. A shell may have gaps between its marks, so its centre is a mean and needn't be a level. Weight in a distant band can pull a mark far out, and the centre too.", "Densities of states are of both spins, and are converged to about 5%, except beside narrow peaks and in dips. Those at the Fermi level are averaged over about 0.1 eV, so beside a steep edge they take in its tail.", "The rest of the states lies in shells that aren't named, such as most elements' outer s, or in no orbital, as between the atoms. Most metals' empty p shells aren't projected on, so their neighbours' counts and shares take in part of that weight.", "The d shell of Sc is wide enough to take in part of the neighbours' states, so its weight in the filled states and at the Fermi level can be too high.", "The remaining notes are on the crystal's structure and ground state.", "r²SCAN puts the magnetic metals Cr, Fe and Co too low in energy beside many of their compounds, so one that has been made can seem unstable, most of all where that element is among its competing phases.", "r²SCAN can give a metal moments that are too large, or that the real one lacks, and can choose the wrong order."], "caution": "The crystal's structure or ground state is in some doubt; see the notes after the results.", "values": {"filled_shells": {"Sc 3d": {"electrons_per_atom": 2.0, "centre_eV": -1.8, "lower_mark_eV": -4.2, "upper_mark_eV": -0.4}, "Fe 3d": {"electrons_per_atom": 6.8, "centre_eV": -2.39, "lower_mark_eV": -4.1, "upper_mark_eV": -0.8}, "Al 3p": {"electrons_per_atom": 2.7, "centre_eV": -3.07, "lower_mark_eV": -5.6, "upper_mark_eV": -0.7}}, "states_at_the_fermi_level_per_eV_per_atom": 0.56, "mean_states_per_eV_per_atom_in_ranges_from_the_fermi_level": {"−1.5 to 0 eV": 1.21, "−0.3 to 0 eV": 0.44, "0 to 0.3 eV": 0.63, "0 to 1.5 eV": 0.71}, "shares_at_the_fermi_level_percent": {"Fe 3d": 61, "Sc 3d": 17, "Al 3p": 4, "the rest": 18}, "states_at_the_fermi_level_per_eV_per_atom_of_its_element": {"Sc 3d": 0.38, "Fe 3d": 0.51, "Al 3p": 0.29}}, "structure": {"cell": {"a": 4.939, "c": 24.168}, "sites": [["Sc", "3a", 0, 0, 0], ["Sc", "3a", 0, 0, 0.1265], ["Sc", "3a", 0, 0, 0.504], ["Fe", "3a", 0, 0, 0.3154], ["Fe", "3a", 0, 0, 0.8135], ["Fe", "9b", 0.1647, 0.8353, 0.8979], ["Fe", "9b", 0.1672, 0.8328, 0.3956], ["Al", "3a", 0, 0, 0.6271]], "relaxed_in": "r²SCAN", "starting_structure": "a calculated one, made by putting other elements into a structure from the Materials Project or the Crystallography Open Database and relaxing it with the learned potential PET-OMat"}, "ground_state": {"method": "r²SCAN", "program": "our DFT code", "energy_above_hull_meV_per_atom": 33, "magnetic_order": "antiferromagnetic", "kind_of_order_is_decided_in_this_method": false}, "notes_on_the_results": {"notes": ["Within 1.5 eV of the Fermi level the density of states, per eV and atom and averaged over about 0.1 eV, is highest (1.93) at −1.00 eV. It stays above half of that from −1.43 to −0.43 eV. Within 1.5 eV of the Fermi level it is lowest (0.42) at −0.15 eV.", "The remaining notes are on the crystal's structure and ground state.", "The magnetic order is undecided, since the lowest states are too close to rank with confidence."]}, "run_times": {"this_property": ["Our DFT code, r²SCAN single point with density of states (24 atoms, 8×8×8 k-mesh, 16×16×16 k-mesh for the density of states, spin-polarised): 9.6 min on 16 vCPUs (AMD EPYC)."]}}